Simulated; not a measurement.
{"formula": "C12H10Cl2CsN2O4", "space_group": "P-1", "property": "self-trapping of a carrier as a small polaron", "of": {"carrier": "electron"}, "method": {"name": "r²SCAN+rVV10 supercell at one k-point, searched from several distortions in PBEsol, with the carrier's self-interaction avoided by taking its energy from an orbital of the distorted, neutral cell and its forces from a run with a twentieth of it", "program": "VASP 6.6.1, with our DFT code for the permittivities", "known_error": "In 34 cases in oxides and halides, of which only three were free holes, it agreed with measurement on whether a carrier traps itself."}, "notes": ["A starting distortion around a single atom was calculated for C, and for no other element.", "Only a few of the crystal's bonds and sites were distorted, so a trap elsewhere isn't ruled out."], "caution": "The crystal's structure or ground state is in some doubt; see the notes after the results.", "structure": {"cell": {"a": 5.947, "b": 10.595, "c": 12.365, "alpha": 108.86, "beta": 92.58, "gamma": 90.78}, "sites": [["Cs", "2i", 0.252, 0.4687, 0.1254], ["C", "2i", 0.2289, 0.0425, 0.9828], ["C", "2i", 0.21, 0.6124, 0.4448], ["C", "2i", 0.2315, 0.9269, 0.879], ["C", "2i", 0.2453, 0.014, 0.0899], ["C", "2i", 0.2417, 0.7995, 0.8825], ["C", "2i", 0.2551, 0.1266, 0.1902], ["C", "2i", 0.2566, 0.8848, 0.0939], ["C", "2i", 0.2579, 0.1625, 0.5456], ["C", "2i", 0.2572, 0.7701, 0.9903], ["C", "2i", 0.2702, 0.8605, 0.1998], ["C", "2i", 0.3885, 0.7226, 0.4922], ["C", "2i", 0.4221, 0.2792, 0.5841], ["O", "2i", 0.1841, 0.3475, 0.8607], ["O", "2i", 0.2158, 0.159, 0.9807], ["O", "2i", 0.275, 0.6546, -0.0076], ["O", "2i", 0.4001, 0.3721, 0.6725], ["N", "2i", 0.2614, 0.2211, 0.2703], ["N", "2i", 0.2791, 0.8421, 0.2872], ["H", "2i", 0.088, 0.6164, 0.5091], ["H", "2i", 0.1178, 0.624, 0.3703], ["H", "2i", 0.1207, 0.1752, 0.6034], ["H", "2i", 0.1917, 0.1493, 0.4585], ["H", "2i", 0.2015, 0.2588, 0.8657], ["H", "2i", 0.2504, 0.3475, 0.7899], ["H", "2i", 0.2836, 0.5138, 0.4195], ["H", "2i", 0.3147, 0.8211, 0.5125], ["H", "2i", 0.3474, 0.0718, 0.5418], ["H", "2i", 0.4664, 0.7203, 0.5736], ["Cl", "2i", 0.2265, 0.9627, 0.7536], ["Cl", "2i", 0.2422, 0.6634, 0.7618]], "relaxed_in": "r²SCAN+rVV10", "starting_structure": "a measured one from the Crystallography Open Database"}, "values": {"trapping_energy_eV": 0.0}, "ground_state": {"method": "r²SCAN+rVV10", "program": "our DFT code", "energy_above_hull_meV_per_atom": 339, "magnetic_order": "none"}, "notes_on_the_results": {"notes": ["The supercell has 124 atoms, and its images lie 11.9 Å apart. In that cell, at one mean-value k-point, away from Γ, VASP relaxed three starting distortions with PBEsol, in which none bound the electron, and then the likeliest of them with r²SCAN+rVV10. In r²SCAN+rVV10, at that k-point, the undistorted cell's lowest empty orbital is 46% on C, 40% on O and 11% on N, counting only what lies within spheres about the atoms, which would miss much of it if it is s-like.", "No self-trapped electron was found. From the likeliest starting structure it spread too far to count as localised in both functionals, even when the forces that it exerts on the atoms were artificially increased. So the trapping energy is given as 0. A large polaron, wider than the cell, isn't ruled out.", "The remaining notes are on the crystal's structure and ground state.", "At its size, the gap in r²SCAN+rVV10 is typically 20 to 40% too narrow, by our tests, and can be under half the real one."]}, "run_times": {"this_property": ["Our DFT code, r²SCAN single point, 2 runs (62 atoms): 10 s (16 k-points) and 26 s (60 k-points) on 16 vCPUs (AMD EPYC).", "Our DFT code, r²SCAN single point with band energies, 2 runs (62 atoms, 36 k-points): 38 s (bands at 58 k-points) and 1.7 min (bands at 112 k-points) on 16 vCPUs.", "Our DFT code, r²SCAN DFPT permittivity and Born charges with their ground state (62 atoms, 12 k-points): 6.7 min on 16 vCPUs (AMD EPYC).", "Our DFT code, r²SCAN DFPT Γ-point phonons with their ground state (62 atoms, 12 k-points): 5.0 min on 16 vCPUs (Intel Xeon)."]}}